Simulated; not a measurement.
{"formula": "BaAg2GeS4", "space_group": "I-42m", "property": "lattice thermal conductivity", "of": {"temperature_K": 300}, "method": {"name": "harmonic phonons by finite displacements in r²SCAN", "program": "Our DFT code for the forces and phonopy 4.13 for the interpolation, with our own scripts for the force constants and sums", "known_error": "In our tests of r²SCAN, 11 of 136 crystals with a measured structure had an imaginary mode, and in 7 crystals whose lowest mode was at 20i to 73i cm⁻¹, VASP's lay within 9 cm⁻¹ of it."}, "notes": ["The remaining notes are on the crystal's structure and ground state.", "r²SCAN puts Cu's and Ag's filled d levels too high, so such a compound's gap is typically 0.6 to 1.1 eV too narrow, and can close."], "values": {"conductivity_W_per_m_K": null}, "structure": {"cell": {"a": 6.827, "c": 8.137}, "sites": [["Ag", "4d", 0, 0.5, 0.25], ["Ba", "2a", 0, 0, 0], ["Ge", "2b", 0, 0, 0.5], ["S", "8i", 0.189, 0.189, 0.3447]], "relaxed_in": "r²SCAN", "starting_structure": "a measured one from the Crystallography Open Database"}, "ground_state": {"method": "r²SCAN", "program": "our DFT code", "energy_above_hull_meV_per_atom": 0, "magnetic_order": "none"}, "notes_on_the_results": {"notes": ["No conductivity was calculated, since the Boltzmann equation needs every phonon to be real.", "There are imaginary modes at 1 of the 4 wavevectors that were calculated. The lowest calculated mode is 12i cm⁻¹ at Γ. It has 100% of its kinetic energy on Ag, and moves the atoms mostly along c. Ag moves furthest. So the crystal would probably distort at 0 K, unless zero-point motion prevents it. Heat can make such a structure stable, which harmonic phonons can't show."]}, "run_times": {"this_property": ["Our DFT code, r²SCAN single point, 11 runs (8 atoms, 128 k-points): 12 to 38 s each on 4 vCPUs (AMD EPYC), summing to 5.0 min.", "Our DFT code, r²SCAN single point, 24 runs (16 atoms, 64 k-points): 13 to 20 s each on 16 vCPUs (AMD EPYC), summing to 6.4 min.", "Our DFT code, r²SCAN DFPT permittivity and Born charges with their ground state (8 atoms, 5×5×5 k-mesh, further k-points of its own for the field's response): 17 s on 16 vCPUs (AMD EPYC).", "phonopy, phonon spectrum and thermal properties from given force constants (8 atoms): 3 s on 4 vCPUs (AMD EPYC).", "phonopy, phonon density of states from given force constants (8 atoms): 2 s on 4 vCPUs (AMD EPYC).", "Together these used 2.1 vCPU-hours."]}}